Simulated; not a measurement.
{"formula": "Sr6GaRu2O12", "space_group": "C2/m", "property": "electric field gradients and quadrupole couplings", "method": {"name": "r²SCAN", "program": "dft", "known_error": "In our tests on 74 crystals, none a known magnet or with a U, 83 quadrupole couplings lay typically 10% from the measured ones, but small ones can be far off, and in four salts with nearly degenerate d orbitals Fe's Mössbauer splittings were mostly 1.6 to 3 times too large."}, "notes": ["The gradients are for atoms at rest. Vzz is the tensor's principal value of largest size. A coupling is the size of eQVzz/h, for the isotope's tabulated quadrupole moment Q (Stone, IAEA, INDC(NDS)-0833, 2021). A site's number counts its element's sites in the structure's order.", "The gradients are those of the magnetic state, whose order, uneven filling of the orbitals or slight distortion can give a site a gradient or an asymmetry that the structure's symmetry forbids. Where it makes a site's atoms differ, the largest is given. An NQR line leaves out the hyperfine field of that order, which would split it.", "The remaining notes are on the crystal's structure and ground state.", "Without a U, r²SCAN can turn an insulating oxide or halide with moments into a metal.", "r²SCAN can give a metal moments that are too large, or that the real one lacks, and can choose the wrong order."], "caution": "The crystal's structure or ground state is in some doubt; see the notes after the results.", "values": {"sites": {"Sr1": {"Vzz_1e21_V_per_m2": -4.95, "asymmetry": 0.24, "isotope": "87Sr", "quadrupole_coupling_size_MHz": 36.5, "highest_NQR_line_MHz": 6.06}, "Sr2": {"Vzz_1e21_V_per_m2": -3.7, "asymmetry": 0.39, "isotope": "87Sr", "quadrupole_coupling_size_MHz": 27.3, "highest_NQR_line_MHz": 4.49}, "Sr3": {"Vzz_1e21_V_per_m2": -3.6, "asymmetry": 0.76, "isotope": "87Sr", "quadrupole_coupling_size_MHz": 26.6, "highest_NQR_line_MHz": 4.21}, "Ga": {"Vzz_1e21_V_per_m2": -6.79, "asymmetry": 0.01, "Vzz_axis": "towards a neighbouring O", "isotope": "69Ga", "quadrupole_coupling_size_MHz": 28.1, "highest_NQR_line_MHz": 14.0}, "Ru": {"Vzz_1e21_V_per_m2": 3.06, "asymmetry": 0.66, "isotope": "101Ru", "quadrupole_coupling_size_MHz": 34.1, "highest_NQR_line_MHz": 9.52}, "O1": {"Vzz_1e21_V_per_m2": 9.21, "asymmetry": 0.03, "isotope": "17O", "quadrupole_coupling_size_MHz": 5.7, "highest_NQR_line_MHz": 1.71}, "O2": {"Vzz_1e21_V_per_m2": 3.94, "asymmetry": 0.06, "isotope": "17O", "quadrupole_coupling_size_MHz": 2.44, "highest_NQR_line_MHz": 0.732}, "O3": {"Vzz_1e21_V_per_m2": 5.09, "asymmetry": 0.07, "isotope": "17O", "quadrupole_coupling_size_MHz": 3.15, "highest_NQR_line_MHz": 0.945}, "O4": {"Vzz_1e21_V_per_m2": 5.16, "asymmetry": 0.0, "isotope": "17O", "quadrupole_coupling_size_MHz": 3.2, "highest_NQR_line_MHz": 0.959}, "O5": {"Vzz_1e21_V_per_m2": 9.57, "asymmetry": 0.05, "isotope": "17O", "quadrupole_coupling_size_MHz": 5.92, "highest_NQR_line_MHz": 1.78}}}, "structure": {"cell": {"a": 16.645, "b": 5.549, "c": 6.812, "beta": 114}, "sites": [["Sr", "4i", 0.1154, 0, 0.7093], ["Sr", "4i", 0.2109, 0, 0.2858], ["Sr", "4i", 0.4523, 0, 0.7158], ["Ga", "2a", 0, 0, 0], ["Ru", "4i", 0.3337, 0, 0.0006], ["O", "4e", 0.25, 0.25, 0], ["O", "4i", 0.0529, 0, 0.3166], ["O", "4i", 0.2794, 0, 0.681], ["O", "4i", 0.3857, 0, 0.3191], ["O", "8j", 0.0839, 0.2528, -0.0003]], "relaxed_in": "r²SCAN", "starting_structure": "a guess, made by putting other elements into another crystal's structure, and relaxing or resizing it with learned potentials"}, "ground_state": {"method": "r²SCAN", "program": "dft", "energy_above_hull_meV_per_atom": 1, "magnetic_order": "ferromagnetic", "kind_of_order_is_decided_in_this_method": false}, "notes_on_the_results": {"notes": ["By Löwdin's projections, Ga's p orbital along the axis of Vzz holds 0.47 electrons, and the two across it 0.45 each on average. These counts move charge from anions to cations, so they compare only between sites with like neighbours, and to about 0.03 electron. In our tests an imbalance of under 0.2 electron followed the gradient poorly.", "At Sr1, Sr2, Sr3, Ru, O1, O2, O3, O4 and O5, a coarser mesh of k-points may change the gradient by up to a quarter, or by 0.04 × 10²¹ V/m² where it is small.", "The remaining notes are on the crystal's structure and ground state.", "The magnetic order is undecided, since the lowest states are too close to rank with confidence.", "The ground state leaves out spin–orbit coupling, which is strong on Ru, and can change or remove the moments, and with them the order and any gap."]}, "run_times": {"this_property": ["r²SCAN single point with electric field gradients, 2 runs (21 atoms, spin-polarised): 68 s (320 k-points) and 2.5 min (768 k-points) on 16 vCPUs (AMD EPYC).", "r²SCAN single point (21 atoms, 320 k-points, spin-polarised): 1.7 min on 16 vCPUs (AMD EPYC).", "Together these used 85 vCPU-minutes."]}}